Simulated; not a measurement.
{"property": "adsorption energy beyond DFT", "adsorbate": "EtOH", "adsorbate_name": "ethanol", "adsorbate_formula": "C2H6O", "surface": "amorphous SiO₂ with 4.1 OH per nm²", "series": ["Adsorption of water and the alcohols, ROH, on amorphous SiO₂ with 4.1 OH per nm², changing the group R", "Adsorption of ethyl compounds, EtX, on amorphous SiO₂ with 4.1 OH per nm², changing the head group X", "Adsorption of EtOH on hydroxylated amorphous oxides, changing the oxide", "Adsorption of EtOH on hydroxylated SiO₂, changing its form and face", "Adsorption of EtOH on the metals, nitrides and oxides that meet in selective deposition, changing the surface", "Adsorption of EtOH on amorphous SiO₂, changing how the surface is ended"], "definition": "The energy of the slab with one adsorbate, less those of the relaxed clean slab and the free adsorbate, so that a negative one means binding. It has no zero-point, thermal or spin–orbit term.", "slab": "The slab was cut from a glass that the learned potential PET-MAD-S 1.6 quenched from the melt, and that r²SCAN+rVV10 relaxed to zero stress. Its lower part is held, and the cut bonds there are capped with H or OH. That potential chose which silanols to condense, and annealed the top, and r²SCAN+rVV10 then chose among several forms. Its cell has 60 O, 29 Si and 12 H, and one adsorbate on one side, which is 0.69 per nm².", "structures": "A value beyond DFT is from single points on r²SCAN+rVV10's lattice and structures, and not at its own minimum. The structure with the adsorbate is the lowest found in which it stays whole, from poses that learned potentials proposed. No atom of it is within bonding distance of the surface. It donates 1 hydrogen bond and accepts 1 hydrogen bond.", "methods": {"RPA": "Exact exchange and the RPA's correlation on PBEsol's orbitals, with PAW, cutoffs of 570 eV for the orbitals and 200 eV for the response, and the DFT code's own corrections for that cutoff and for the mesh. It takes the whole slab, without spin, in a cell 22 Å high, with the Γ point, and the free adsorbate in a box. rSE adds renormalised single excitations.", "CCSD(T)-corrected": "The slab's value in RPA+rSE, plus CCSD(T)'s less RPA+rSE's on the slab's atoms that lie round the adsorbate, which are cut alike from the clean slab. With H on their 17 cut bonds they make a cluster of 2 separate pieces, H18O11Si8 and H2O. CCSD(T) is MP2, extrapolated from triple- and quadruple-zeta sets with half of the counterpoise correction, plus its difference from MP2 in the smaller set, with frozen cores, frozen natural orbitals and a tolerance of 1 meV. The sets are correlation-consistent, with diffuse functions on O. The cluster's RPA is extrapolated like its MP2, and its functionals take the larger set.", "the functionals": "Plane-wave PAW DFT, with a dipole correction and Gaussian smearing of 0.01 eV, extrapolated to none. r²SCAN+rVV10 relaxed the slabs at a cutoff of 570 eV with the Γ point. rev-vdW-DF2, RPBE-D3, HSE06-D3 and ωB97M-V are self-consistent single points on those structures, at 510 eV (570 for ωB97M-V). D3 is the dftd3 library's, with zero damping for RPBE and Becke–Johnson damping for HSE06. The free adsorbate is in a box, at Γ, relaxed from a conformer that the learned potential OrbMol chose. The DFT code's cutoffs are the middle of a smooth edge, and its single points have its search for lower electronic states. The slab's runs have no spin, and that with the adsorbate was tested for a magnetic state."}, "known_errors": {"beyond DFT": "Against 14 measured energies of small molecules on hydroxylated silica, CCSD(T)-corrected erred by 0.43 eV (79%) on average, nearly all by binding too strongly, which missed our marks; r²SCAN+rVV10 erred by 0.51 eV (95%) in the same cases. All but one set a powder against the best site of one patch of glass, which is a hollow or a strained Si. In tests of convergence alone, a finer mesh or a higher response cutoff moved the RPA by 0.01 eV (1%) on average. A larger cluster moved the corrected value by 0.01 eV (1%). It also keeps the difference between RPA+rSE in plane waves and in Gaussians, which was 0.02 eV (2%) on average and 0.09 eV at most.", "the functionals": "Against 14 measured energies of small molecules on hydroxylated silica, r²SCAN+rVV10 failed our check. It missed them by 0.51 eV on average (95% of their mean), mostly binding too strongly, and changes between like cases by 0.30 eV (326%). The other methods' errors in the energies were 83% in rev-vdW-DF2, 78% in RPBE-D3, 101% in HSE06-D3 and 93% in ωB97M-V. All but one of those cases set a powder against the best site of a small patch of glass, which has deep hollows and strained Si. They leave out additions across a Si–O bond, by a rule made after the first results. On quartz, the one crystal, r²SCAN+rVV10's error was 5%. In 76 adsorptions of molecules on silicon and, less often, its oxide and nitride, mostly weak ones, the mean differences from our values corrected to CCSD(T) were 8% (0.05 eV) for r²SCAN+rVV10, 10% for rev-vdW-DF2, 12% for ωB97M-V, 15% for RPBE-D3 and 17% for HSE06-D3. In 70 random cases, two searches that were at least as thorough as this one differed by over 0.05 eV in five (by up to 1.2 eV, or about 50%), and in a sixth only one of them found a minimum with the molecule whole. So a lower structure is missed in a few per cent or more. In 25 cases, 1.3 to 2 times the area moved the energy by 0.02 eV on average (1%), and 0.19 at most. In 27 cases on nine crystalline faces, a slab half as thick again moved it by 0.01 eV on average (1%) and 0.08 at most, but on rutile TiO₂(110) the thickness moved it by up to 0.3 eV (12%). "}, "notes": ["This is one patch of 1.5 nm² of one glass, whose sites differ from each other and from other patches'. It has strained small rings, and hollows about 5 Å deep.", "The energies here count from a higher, metastable form."], "adsorption_energy_eV": {"CCSD(T)-corrected": -0.91, "RPA+rSE": -0.96, "RPA": -0.8, "r²SCAN+rVV10": -1.0, "rev-vdW-DF2": -0.97, "RPBE-D3": -0.92, "HSE06-D3": -1.01, "ωB97M-V": -0.96}, "agreement": "All the methods agree on the sign.", "by_how_much_each_binds_more_than_that_CCSD(T)_value_percent": {"RPA+rSE": 5, "RPA": -12, "r²SCAN+rVV10": 10, "rev-vdW-DF2": 7, "RPBE-D3": 1, "HSE06-D3": 11, "ωB97M-V": 5}, "parts_of_RPA+rSE_eV": {"without_correlation": 0.01, "RPA_correlation": -0.81, "single_excitations": -0.16}, "the_cluster": {"adsorption_energy_on_it_alone_eV": {"r²SCAN+rVV10": -0.84, "ωB97M-V": -0.77, "Hartree–Fock": -0.14, "MP2": -0.74, "RPA": -0.65, "RPA+rSE": -0.8, "CCSD(T)": -0.75}, "the_slab's_CCSD(T)_value_with_r²SCAN+rVV10_in_place_of_RPA+rSE_eV": -0.91, "whole_counterpoise_correction_of_extrapolated_MP2_eV": 0.015, "largest_T1_diagnostic": 0.012, "structure": {"about": "In Å, with z along the outward normal. The cluster's last 17 H are its caps.", "adsorbate": ["C 0.00 0.00 0.00", "C -1.00 1.03 0.47", "O -2.27 0.90 -0.19", "H 0.18 0.10 -1.07", "H -0.36 -1.01 0.19", "H 0.95 0.12 0.53", "H -1.15 0.96 1.56", "H -0.66 2.04 0.24", "H -2.66 0.03 0.01"], "cluster": ["O -3.34 0.85 -3.97", "Si -1.72 0.87 -3.86", "Si -4.62 -0.07 -3.62", "Si -1.02 -2.16 -3.39", "O -1.08 -0.53 -3.31", "O -1.30 2.14 -2.91", "O -0.09 -2.87 -2.26", "Si -1.84 3.68 -2.80", "O -4.35 -0.61 -2.13", "Si 0.52 -4.21 -1.57", "O -3.36 3.71 -2.21", "Si 3.11 -3.21 -1.15", "Si -4.78 -1.75 -1.08", "O 1.72 -3.80 -0.59", "O 3.21 -1.72 -0.57", "Si -3.88 4.13 -0.70", "O -1.05 4.73 -1.82", "O -3.79 -1.49 0.19", "H -3.92 -2.00 0.99", "O -6.66 2.63 0.08", "H -5.73 2.47 0.33", "O -3.94 2.83 0.25", "H -3.30 2.08 0.11", "H -1.26 1.11 -5.25", "H -4.71 -1.23 -4.54", "H -5.90 0.67 -3.74", "H -0.57 -2.62 -4.73", "H -2.40 -2.66 -3.18", "H -1.64 4.30 -4.13", "H 1.08 -5.14 -2.59", "H -0.47 -4.92 -0.73", "H 3.03 -3.16 -2.64", "H 4.18 -4.14 -0.73", "H -4.55 -3.12 -1.60", "H -6.20 -1.52 -0.72", "H 3.89 -1.05 -0.62", "H -5.25 4.70 -0.79", "H -2.98 5.19 -0.17", "H -1.52 5.47 -1.43", "H -6.75 3.43 -0.44"]}}, "run_times": ["r²SCAN+rVV10 and ωB97M-V on capped clusters or the free adsorbate, in a quadruple-zeta basis, in the DFT code (49 atoms): 11 s on one H200.", "r²SCAN+rVV10 and ωB97M-V on capped clusters or the free adsorbate, in a quadruple-zeta basis, in the DFT code (9 atoms): 3 s on 16 vCPUs (AMD EPYC).", "MP2 on capped clusters or the adsorbate, in triple- and quadruple-zeta bases, in the DFT code (49 atoms): 155 s on one H100.", "MP2 on capped clusters or the adsorbate, in triple- and quadruple-zeta bases, in the DFT code (9 atoms): 4 s on 16 vCPUs (AMD EPYC).", "the RPA on PBEsol's orbitals, for capped clusters or the adsorbate, in triple- and quadruple-zeta bases, in the DFT code (49 atoms): 135 s on one H200.", "the RPA on PBEsol's orbitals, for capped clusters or the adsorbate, in triple- and quadruple-zeta bases, in the DFT code (9 atoms): 5 s on 16 vCPUs (AMD EPYC).", "CCSD(T) on capped clusters or the free adsorbate, in a triple-zeta basis, in the DFT code (49 atoms): 36 s on one H200.", "CCSD(T) on capped clusters or the free adsorbate, in a triple-zeta basis, in the DFT code (9 atoms): 4 s on 16 vCPUs (AMD EPYC).", "the RPA on PBEsol's orbitals, in the DFT code, 2 runs (101 to 110 atoms): 61 to 70 s each on one H200.", "the RPA on PBEsol's orbitals, for the free adsorbate, in the DFT code (9 atoms): 27 s on one H100."]}